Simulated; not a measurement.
{"formula": "LaRuGe2", "space_group": "Pnma", "property": "Bader charges", "method": {"name": "r²SCAN, with Bader's analysis of the density", "program": "our DFT code", "known_error": "In our tests on over 100 crystals, our DFT code's and VASP's mean charges of an element differed by 0.01 e in the median, and by about 0.3 e at most, in perchlorates, where our DFT code's match a calculation with all the electrons."}, "notes": ["Sites are numbered by element in the order of the structure's list, and are given only where an element's atoms differ by 0.05 e or more.", "A Bader charge is not an oxidation state: in a salt it's usually smaller, and in an alloy it also counts how the atoms share the space.", "Our own script averages the atoms' charges, and gives any maximum of the density on a bond between two like atoms of a non-metal or metalloid to those atoms.", "Electrons between the atoms, as in an electride, count as an atom's unless the density has a maximum there."], "caution": "The crystal's structure or ground state is in some doubt; see the notes after the results.", "values": {"mean_charges_e": {"La": 1.51, "Ru": -0.63, "Ge": -0.44}, "charges_of_unlike_sites_e": {"Ge1": -0.55, "Ge2": -0.33}, "mean_basin_volumes_Å3": {"La": 21.9, "Ru": 19.5, "Ge": 20.4}}, "structure": {"cell": {"a": 7.207, "b": 4.339, "c": 10.514}, "sites": [["La", "4c", 0.1679, 0.25, 0.125], ["Ru", "4c", 0.4885, 0.25, 0.8897], ["Ge", "4c", 0.1398, 0.25, 0.8181], ["Ge", "4c", 0.1748, 0.25, 0.4201]], "relaxed_in": "r²SCAN", "starting_structure": "a calculated one from the Alexandria database"}, "ground_state": {"method": "r²SCAN", "program": "our DFT code", "energy_above_hull_meV_per_atom": 39, "magnetic_order": "none"}, "notes_on_the_results": {"notes": ["The remaining notes are on the crystal's structure and ground state.", "Another structure of this formula, one built by analogy with a form of LaRuSi₂, in space group P2_1/m, lies 35 meV per atom below the crystal."]}, "run_times": {"this_property": ["Our DFT code, r²SCAN single point with Bader charges (16 atoms, 288 k-points): 42 s on 16 vCPUs (Intel Xeon)."]}}